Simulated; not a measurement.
{"formula": "CsFePuCl6", "space_group": "C2", "property": "electric field gradients and quadrupole couplings", "method": {"name": "r²SCAN+U (U = 2.5 eV on Fe and 1 eV on Pu)", "program": "dft", "known_error": "In our tests on 74 crystals, none a known magnet or with a U, 83 quadrupole couplings lay typically 10% from the measured ones, but small ones can be far off, and in four salts with nearly degenerate d orbitals Fe's Mössbauer splittings were mostly 1.6 to 3 times too large."}, "notes": ["The gradients are for atoms at rest. Vzz is the tensor's principal value of largest size. A coupling is the size of eQVzz/h, for the isotope's tabulated quadrupole moment Q (Stone, IAEA, INDC(NDS)-0833, 2021). A site's number counts its element's sites in the structure's order.", "Spin–orbit coupling is left out, which can move the gradients at and beside Pu. In our tests it moved some heavy elements' by next to nothing, and Bi's in Bi₂Se₃ by over half.", "The gradients are those of the magnetic state, whose order, uneven filling of the orbitals or slight distortion can give a site a gradient or an asymmetry that the structure's symmetry forbids. Where it makes a site's atoms differ, the largest is given. An NQR line leaves out the hyperfine field of that order, which would split it.", "The remaining notes are on the crystal's structure and ground state.", "In our tests on five chlorides and bromides, the gap in r²SCAN with a U was up to 1.5 eV too narrow.", "With spin–orbit coupling a gap in r²SCAN+U is usually too narrow, so it needn't be nearer the real one than the gap without.", "r²SCAN+U can choose the wrong magnetic order, or give one to a crystal that really has none."], "caution": "Some of these results are doubtful; see the notes after them.", "values": {"sites": {"Cs": {"Vzz_1e21_V_per_m2": -5.38, "asymmetry": 0.11, "isotope": "133Cs", "quadrupole_coupling_size_MHz": 0.446, "highest_NQR_line_MHz": 0.096}, "Fe": {"Vzz_1e21_V_per_m2": 19.0, "asymmetry": 0.03}, "Pu": {"Vzz_1e21_V_per_m2": null}, "Cl1": {"Vzz_1e21_V_per_m2": -4.69, "asymmetry": 0.79, "Vzz_axis": "at 89° to its shortest bond (to Fe)", "isotope": "35Cl", "quadrupole_coupling_size_MHz": 9.26, "highest_NQR_line_MHz": 5.1}, "Cl2": {"Vzz_1e21_V_per_m2": -4.82, "asymmetry": 0.82, "Vzz_axis": "at 88° to its shortest bond (to Fe)", "isotope": "35Cl", "quadrupole_coupling_size_MHz": 9.52, "highest_NQR_line_MHz": 5.27}, "Cl3": {"Vzz_1e21_V_per_m2": -5.76, "asymmetry": 0.83, "Vzz_axis": "at 88° to its shortest bond (to Fe)", "isotope": "35Cl", "quadrupole_coupling_size_MHz": 11.4, "highest_NQR_line_MHz": 6.32}}}, "structure": {"cell": {"a": 6.782, "b": 11.94, "c": 7.775, "beta": 91.09}, "sites": [["Cs", "2a", 0, 0, 0], ["Fe", "2b", 0, 0.3363, 0.5], ["Pu", "2b", 0, 0.6633, 0.5], ["Cl", "4c", 0.1309, 0.4894, 0.308], ["Cl", "4c", 0.1638, 0.1935, 0.3059], ["Cl", "4c", 0.2004, 0.8231, 0.3167]], "relaxed_in": "r²SCAN+U (U = 2.5 eV on Fe and 1 eV on Pu)", "starting_structure": "a calculated one from the Alexandria database"}, "ground_state": {"method": "r²SCAN+U", "program": "dft", "energy_above_hull_meV_per_atom": 40, "magnetic_order": "ferrimagnetic", "kind_of_order_is_decided_in_this_method": false}, "notes_on_the_results": {"notes": ["In 10²¹ V/m², Vzz comes out as +11.2 (asymmetry 0.26) at Pu. That isn't given as a value, since the f shell may be partly filled, and this calculation can't be relied on for which of its orbitals are filled.", "By Löwdin's projections, Cl1's p orbital along the axis of Vzz holds 1.88 electrons, and the two across it 1.80 each on average; Cl2's p orbital along the axis of Vzz holds 1.88 electrons, and the two across it 1.81 each on average; Cl3's p orbital along the axis of Vzz holds 1.89 electrons, and the two across it 1.80 each on average. These counts move charge from anions to cations, so they compare only between sites with like neighbours, and to about 0.03 electron. In our tests an imbalance of under 0.2 electron followed the gradient poorly.", "Where the asymmetry is near 1, Vzz's sign and axis say little.", "The remaining notes are on the crystal's structure and ground state.", "The crystal's relaxation began in space group P312 with 9 atoms in the primitive cell, and didn't keep that symmetry.", "The ground state's moments on plutonium are the spins alone, without the orbital moments that spin–orbit coupling brings. The real moments on plutonium, and their order, may be quite different, or they may vanish.", "The magnetic order is undecided, since the lowest states are too close to rank with confidence.", "The electrons with a U may settle in several states, and this is the lowest that a search found in this cell. An order of f orbitals can distort a crystal far more here than it really does."]}, "run_times": {"this_property": ["r²SCAN+U single point with electric field gradients (9 atoms, 144 k-points, spin-polarised): 76 s on 16 vCPUs (Intel Xeon).", "r²SCAN+U single point (9 atoms, 144 k-points, spin-polarised): 70 s on 16 vCPUs (Intel Xeon).", "Together these used 39 vCPU-minutes."]}}